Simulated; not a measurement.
{"formula": "Y3ZnC", "space_group": "Pnma", "property": "electric field gradients and quadrupole couplings", "method": {"name": "r²SCAN", "program": "dft", "known_error": "In our tests on 74 crystals, 83 quadrupole couplings of various elements lay typically 10% from the measured ones, and within 25% four times in five, though small ones can be far off."}, "notes": ["The gradients are for atoms at rest. Vzz is the tensor's principal value of largest size. A coupling is the size of eQVzz/h, for the isotope's tabulated quadrupole moment Q (Stone, IAEA, INDC(NDS)-0833, 2021). A site's number counts its element's sites in the structure's order."], "caution": "Some of these results are doubtful; see the notes after them.", "values": {"sites": {"Y1": {"Vzz_1e21_V_per_m2": -18.2, "asymmetry": 0.14}, "Y2": {"Vzz_1e21_V_per_m2": -19.7, "asymmetry": 0.16}, "Zn": {"Vzz_1e21_V_per_m2": -2.53, "asymmetry": 0.1, "Vzz_axis": "towards a neighbouring Y", "isotope": "67Zn", "quadrupole_coupling_size_MHz": 7.47, "highest_NQR_line_MHz": 2.24}, "C": {"Vzz_1e21_V_per_m2": 0.31, "asymmetry": 0.42}}}, "structure": {"cell": {"a": 6.968, "b": 9.627, "c": 6.772}, "sites": [["Y", "4c", 0.0129, 0.25, 0.0878], ["Y", "8d", 0.225, 0.0427, 0.7215], ["Zn", "4c", 0.465, 0.25, 0.9844], ["C", "4a", 0, 0, 0]], "relaxed_in": "r²SCAN", "starting_structure": "a calculated one from the Alexandria database"}, "ground_state": {"method": "r²SCAN", "program": "dft", "energy_above_hull_meV_per_atom": 13, "magnetic_order": "none"}, "notes_on_the_results": {"notes": ["Among the atoms of Zn, Vzz lies along 2 different directions.", "At Y1, Y2 and C, a coarser mesh of k-points may change the gradient by up to a quarter, or by 0.04 × 10²¹ V/m² where it is small."]}, "run_times": {"this_property": ["r²SCAN single point with electric field gradients, 2 runs (20 atoms): 18 s (200 k-points) and 25 s (420 k-points) on 16 vCPUs (AMD EPYC)."]}}